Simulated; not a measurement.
{"formula": "Sc2RhAu6", "space_group": "C2/m", "property": "plasma frequency and Fermi velocity", "method": {"name": "r²SCAN", "program": "The DFT code and BoltzTraP2 26.3.1", "known_error": "In our tests on 28 metals, its plasma frequencies missed the measured ones by 13% in the median and were mostly too high, most of all in the magnets Fe and FeSn, at 1.7 and 2.6 times the measured."}, "notes": ["BoltzTraP2 interpolated the bands from 1102 irreducible k-points. The sums over the Fermi surface are at 300 K, without spin–orbit coupling. The plasma frequency is Drude's, unscreened. All electrons are taken to have one mean free path λ, which isn't calculated. Correlations that make electrons heavier are left out."], "structure": {"cell": {"a": 12.934, "b": 3.881, "c": 6.68, "beta": 110.86}, "sites": [["Sc", "4i", 0.4439, 0, 0.6958], ["Rh", "2a", 0, 0, 0], ["Au", "4i", 0.1031, 0, 0.664], ["Au", "4i", 0.2235, 0, 0.3365], ["Au", "4i", 0.3349, 0, 0.9961]], "relaxed_in": "r²SCAN", "starting_structure": "a calculated one from the Alexandria database"}, "values": {"plasma_frequency_eV": 3.99, "rms_fermi_velocity_1e5_m_per_s": 5.77, "resistivity_times_mean_free_path_1e-16_ohm_m2": 19.6, "lowest_plasma_frequency_eV": 3.71, "highest_plasma_frequency_eV": 4.27, "resistivity_times_mean_free_path_along_best_axis_1e-16_ohm_m2": 18.0, "resistivity_times_mean_free_path_along_worst_axis_1e-16_ohm_m2": 20.6}, "ground_state": {"method": "r²SCAN", "program": "dft", "energy_above_hull_meV_per_atom": 45, "magnetic_order": "none"}, "notes_on_the_results": {"notes": ["The plasma frequency is 4.27 eV at 13° from [10−1], 3.98 along b and 3.71 at 24° from [101], with a root mean square of 3.99. On their own k-mesh, these sums have 0.32 states per eV and atom at the Fermi level.", "The resistivity times λ is 18.0 × 10⁻¹⁶ Ω m² at 10° from [10−1], 20.3 along b and 20.6 at 28° from [101], with a harmonic mean of 19.6."]}, "run_times": {"this_property": ["r²SCAN single point with band energies, 5 runs (9 atoms, 300 k-points): from 12 s (bands at 144 k-points) to 28 s (bands at 1,102 k-points) on 16 vCPUs (AMD EPYC), summing to 1.8 min.", "BoltzTraP2, band interpolation and Boltzmann transport, 3 runs (9 atoms): from 8 s (4 bands, 144 irreducible k-points) to 13 s (5 bands, 1,102 irreducible k-points) on 4 vCPUs (AMD EPYC), summing to 29 s.", "Together these used 30 vCPU-minutes."]}}